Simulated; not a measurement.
{"formula": "VCl2F2", "space_group": "P2/c", "property": "magnetic ground state among collinear orders", "method": {"name": "r²SCAN+U+rVV10 (U = 1 eV on V)", "program": "dft", "known_error": "On oxides and halides with a U in our tests, it told rightly whether a magnet has a net moment or is an antiferromagnet in 158 of 184, missed measured ordered moments by 0.3 μB on average, and gave an order to 10 of 11 that really have none. Its competing phases and elements may have used any of our builds. Put on one zero, their energies agreed within 0.13 meV per atom in nine of ten, but about one magnetic run in fifty ended in another state."}, "notes": ["The moments are spins alone, and a site's is that within a sphere whose radius is about 0.4 of its atom's shortest bond.", "In our tests on five chlorides and bromides, the gap in r²SCAN with a U was up to 1.5 eV too narrow. We have tested no fluoride, whose gap may be several eV too narrow.", "A U can give moments to a compound with one d electron that really has none, as it does the metal SrVO₃, and VO₂, whose ions really pair."], "caution": "Some of these results are doubtful; see the notes after them.", "structure": {"cell": {"a": 5.316, "b": 7.461, "c": 4.844, "beta": 99.19}, "sites": [["V", "2e", 0, 0.1352, 0.25], ["Cl", "4g", 0.2615, 0.3267, 0.4678], ["F", "4g", 0.1896, 0.0717, 0.9664]], "relaxed_in": "r²SCAN+U+rVV10 (U = 1 eV on V)", "starting_structure": "a calculated one, made by putting other elements into a structure from the Materials Project or the Crystallography Open Database and relaxing it with the learned potential PET-OMat"}, "values": {"magnetic_order": "ferromagnetic", "kind_of_order_is_decided_in_this_method": false, "net_moment_μB_per_formula_unit": 1.0, "magnetisation_T": 0.12, "site_moments_μB": {"V": 0.86, "Cl": -0.03}, "list_of_orders": [{"order": "parallel spins", "energy_meV_per_magnetic_atom": 0}, {"order": "spins opposed in none of the V–V pairs at 3.15 Å, none at 5.32 Å and all at 5.96 Å", "energy_meV_per_magnetic_atom": 0.7}, {"order": "spins opposed in none of the V–V pairs at 3.15 Å, all at 5.32 Å and none at 5.96 Å", "energy_meV_per_magnetic_atom": 1.1}, {"order": "spins opposed in none of the V–V pairs at 3.15 Å, all at 5.32 Å and all at 5.96 Å", "energy_meV_per_magnetic_atom": 1.6}, {"order": "spins opposed in all of the V–V pairs at 3.15 Å, none at 5.32 Å and none at 5.96 Å", "energy_meV_per_magnetic_atom": 6.9}]}, "ground_state": {"method": "r²SCAN+U+rVV10", "program": "dft", "energy_above_hull_meV_per_atom": 33}, "notes_on_the_results": {"notes": ["By their coarse meshes of k-points, the list's energies can be several meV off.", "The magnetic order is undecided, since the lowest states are too close to rank with confidence. One of them has opposed spins and no net moment, and the values are for another.", "This is the lowest state found from 19 collinear starts. The list's distances and energies, per V, are from rougher runs with fewer k-points, on the structure relaxed from parallel spins. With the full k-points, and relaxed only where that promised a gain, the best other state lies 0.7 meV per V higher. The gap depends on the order: in r²SCAN+U+rVV10 and on the same k-points, another state, with opposed spins and no net moment, has a gap that is 0.07 eV wider. In the rougher runs, an opposed order at +1.6 meV per V has a gap in r²SCAN+U+rVV10 that is 0.27 eV wider than parallel spins'. The list leaves out further states, from +3.1 up.", "The electrons with a U may settle in several states, and this is the lowest that a search found in this cell."]}}